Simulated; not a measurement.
{"formula": "CuHgPu2O8", "space_group": "Pm", "property": "magnetic ground state among collinear orders", "method": {"name": "r²SCAN", "program": "dft", "known_error": "On compounds of Ce, Yb and the actinides in our tests, it told rightly whether a magnet has a net moment or is an antiferromagnet in 29 of 41, and gave moments to 30 of 43 that have no magnetic order."}, "notes": ["The moments are spins alone, and a site's is that within a sphere whose radius is about 0.4 of its atom's shortest bond.", "A label such as O1 counts that element's sites, in the structure's order.", "The values with spin–orbit coupling rest on a further run, with no atom moved and the spins started along c. All the others leave it out. A small change in an actinide's spin doesn't show that the coupling matters little.", "r²SCAN binds monovalent Cu in oxides too weakly against divalent Cu and the metal, by about 0.1 eV for each Cu atom in our test against measurement. So it makes Cu₂O unstable against CuO and Cu, though the real one is stable.", "A partly filled 5f shell has several states in r²SCAN, and a calculation can end in one that is up to 0.1 eV per atom above the lowest, with another gap and another ranking of the magnetic orders. An order of the 5f electrons can distort a crystal far more here than it really does: in our tests it strained a cubic one by 3.5%.", "The moments on plutonium are the spins alone, without the orbital moment, which opposes the spin and is usually as large or larger. The real moments on plutonium, and their order, may be quite different, or they may vanish.", "r²SCAN puts the filled 5f levels of plutonium too high and the empty ones too low, so the real gap may be much wider than r²SCAN's, as it was by 1.5 to 2 eV in our tests of three dioxides."], "caution": "Some of these results are doubtful; see the notes after them.", "values": {"magnetic_order": "antiferromagnetic", "kind_of_order_is_decided_in_this_method": true, "net_moment_μB_per_formula_unit": 0.0, "site_moments_μB": {"Cu": [0.62, -0.62], "Pu": [1.83, -1.83], "O1": [0.13, -0.13], "O3": [0.05, -0.05], "O4": [0.04, -0.04], "O5": [0.1, -0.1], "O6": [0.14, -0.14]}, "with_spin_orbit": {"sizes_of_spin_moments_μB": {"Cu": 0.61, "Pu": 1.69}}, "without_it_on_the_same_k_points": {"sizes_of_spin_moments_μB": {"Cu": 0.62, "Pu": 1.83}}, "list_of_orders": [{"order": "the ground state's order (spins opposed in none of the Pu–Pu pairs at 3.47 Å, half of the Cu–Pu pairs at 3.68 Å, none of the Pu–Pu pairs at 3.77 Å, half of the Cu–Pu pairs at 3.84 Å and half of the Cu–Cu pairs at 4.72 Å)", "energy_meV_per_magnetic_atom": -39}, {"order": "spins opposed in none of the Pu–Pu pairs at 3.47 Å, half of the Cu–Pu pairs at 3.68 Å, all of the Pu–Pu pairs at 3.77 Å, half of the Cu–Pu pairs at 3.84 Å and half of the Cu–Cu pairs at 4.72 Å", "energy_meV_per_magnetic_atom": -28}, {"order": "spins opposed in all of the Pu–Pu pairs at 3.47 Å, half of the Cu–Pu pairs at 3.68 Å, none of the Pu–Pu pairs at 3.77 Å, half of the Cu–Pu pairs at 3.84 Å and half of the Cu–Cu pairs at 4.72 Å", "energy_meV_per_magnetic_atom": -24}, {"order": "Cu opposed to Pu (spins opposed in none of the Pu–Pu pairs at 3.47 Å, all of the Cu–Pu pairs at 3.68 Å, none of the Pu–Pu pairs at 3.77 Å, all of the Cu–Pu pairs at 3.84 Å and none of the Cu–Cu pairs at 4.72 Å)", "energy_meV_per_magnetic_atom": 0}]}, "structure": {"cell": {"a": 4.693, "b": 7.255, "c": 4.754, "beta": 93.37}, "sites": [["Cu", "1a", 0, 0, 0], ["Hg", "1b", 0.0068, 0.5, 0.9921], ["Pu", "2c", 0.506, 0.2393, 0.4918], ["O", "1a", 0.3103, 0, 0.2677], ["O", "1a", 0.7033, 0, 0.716], ["O", "1b", 0.3331, 0.5, 0.2867], ["O", "1b", 0.6821, 0.5, 0.696], ["O", "2c", 0.2285, 0.2267, 0.7474], ["O", "2c", 0.7852, 0.2259, 0.2356]], "relaxed_in": "r²SCAN", "starting_structure": "a calculated one from the Alexandria database"}, "ground_state": {"method": "r²SCAN", "program": "dft", "energy_above_hull_meV_per_atom": 81}, "notes_on_the_results": {"notes": ["By their coarse meshes of k-points, the list's energies can be several meV off.", "The crystal's relaxation began in space group Cmmm with 12 atoms in the primitive cell, and didn't keep that symmetry.", "Spins are parallel out to 3.47 Å, and opposed in half of the Cu–Pu pairs at 3.68 Å and in none of the Pu–Pu pairs at 3.78 Å. The spins form (001) layers 2.4 Å apart, two up and two down.", "This is the lowest state found from 14 collinear starts. The list's distances and energies, per Cu or Pu atom, are from rougher runs with fewer k-points, on the structure to which parallel spins first relaxed. With the two compared states relaxed and with the full k-points, this state lies 1.4 meV per Cu or Pu atom below the state that parallel spins led to. Some spins of a parallel start turned over by themselves, so there is no relaxed parallel state to compare with. The list leaves out further states, from −14.7 up. In the list, the state at 0 is a metal.", "The state that parallel spins led to gains 51 meV per Cu or Pu atom by a distortion that changes the crystal's symmetry, to which an opposed order led, and the comparison allows for that. Much of that gain may come from another filling of the f orbitals, and not from the atoms' moves."]}}